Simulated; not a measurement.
{"formula": "C11H10N4O", "space_group": "Aea2", "property": "orbital make-up of the electronic states", "method": {"name": "r²SCAN+rVV10, with Löwdin's projections of the states", "program": "our DFT code", "known_error": "In our tests on 61 crystals, our DFT code and VASP agreed within 0.05 eV on a centre and 1 point on a share nine times in ten, but another choice of orbitals often changes a share by 10 to 60% of itself, and typically moves a centre by 0.1 eV, or by 0.3 for an early metal's d and 0.7 for a metal's p."}, "notes": ["Our DFT code projects the states on free atoms' orbitals, made orthogonal by Löwdin's method, and our own script averages over energy, so counts and shares are approximate.", "A shell's centre is the mean energy of the middle 80% of its filled states, over all its element's atoms, and its marks are the means around their 10% and 90% points. Its count includes its share of the bonds, so a formally empty shell has one too.", "Energies are from the valence-band top, and states are counted down to −12 eV. A shell may have gaps between its marks, so its centre is a mean and needn't be a level. Weight in a distant band can pull a mark far out, and the centre too.", "The shares of the highest filled and the lowest empty state are means over any states that are degenerate with them. Those within 0.3 eV can differ, since a flatter band nearby can outweigh that state.", "The rest of the states lies in shells that aren't named, such as most elements' outer s, or in no orbital, as between the atoms.", "The remaining notes are on the crystal's structure and ground state.", "In a crystal of molecules, the gap in r²SCAN+rVV10 was typically 35 to 45% narrower than by G₀W₀ in our tests."], "caution": "Some of these results are doubtful; see the notes after them.", "structure": {"cell": {"a": 13.409, "b": 6.921, "c": 9.9}, "sites": [["C", "4a", 0, 0, 0], ["C", "8b", 0.0918, 0.1953, 0.4733], ["C", "8b", 0.0946, 0.1409, 0.6098], ["C", "8b", 0.1318, 0.066, 0.3792], ["C", "8b", 0.1698, 0.3502, 0.06], ["C", "8b", 0.1723, 0.3937, 0.9231], ["H", "8b", 0.0694, 0.3995, 0.3257], ["H", "8b", 0.0649, 0.2356, 0.6865], ["H", "8b", 0.128, 0.0994, 0.2725], ["H", "8b", 0.1992, 0.214, 0.0971], ["H", "8b", 0.204, 0.292, 0.8518], ["O", "4a", 0, 0, 0.1239], ["N", "8b", 0.0508, 0.3662, 0.4239], ["N", "8b", 0.1311, 0.4711, 0.1511]], "relaxed_in": "r²SCAN+rVV10", "starting_structure": "a measured one from the Crystallography Open Database"}, "values": {"filled_shells": {"C 2p": {"electrons_per_atom": 2.7, "centre_eV": -5.27, "lower_mark_eV": -9.9, "upper_mark_eV": -1.2}, "H 1s": {"electrons_per_atom": 0.7, "centre_eV": -6.44, "lower_mark_eV": -10.3, "upper_mark_eV": -3.4}, "O 2p": {"electrons_per_atom": 4.7, "centre_eV": -3.24, "lower_mark_eV": -6.9, "upper_mark_eV": -0.8}, "N 2p": {"electrons_per_atom": 3.6, "centre_eV": -4.71, "lower_mark_eV": -9.7, "upper_mark_eV": -0.8}}, "shares_within_0.3_eV_of_the_valence_band_top_percent": {"C 2p": 60, "N 2p": 38, "O 2p": 1, "the rest": 1}, "shares_within_0.3_eV_of_the_conduction_band_bottom_percent": {"C 2p": 70, "N 2p": 22, "H 1s": 1, "O 2p": 1, "the rest": 6}, "shares_of_the_highest_filled_state_percent": {"C 2p": 60, "N 2p": 38, "the rest": 1}, "shares_of_the_lowest_empty_state_percent": {"C 2p": 70, "N 2p": 22, "O 2p": 2, "H 1s": 1, "the rest": 5}}, "ground_state": {"method": "r²SCAN+rVV10", "program": "our DFT code", "energy_above_hull_meV_per_atom": 190, "magnetic_order": "none"}, "notes_on_the_results": {"notes": ["What a shell has below the lowest energy that is counted, as in the 2s bands of N, O and F, is left out, so its count can be short. That limit may run through a band here, so the marks and centres of H 1s may depend on it."]}, "run_times": {"this_property": ["Our DFT code, r²SCAN+rVV10 single point with density of states (52 atoms, 75 k-points, 500-point k-mesh for the density of states): 1.8 min on 16 vCPUs (AMD EPYC)."]}}